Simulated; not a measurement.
{"formula": "Rb3Nb6SBr17", "space_group": "C2/c", "property": "effective masses", "method": {"name": "r²SCAN+rVV10 without spin–orbit coupling or phonons, as the bare bands' conductivity masses, averaged over each edge's carriers at 300 K", "program": "The DFT code and BoltzTraP2 26.3.1", "known_error": "In our tests against HSE06 with spin–orbit coupling, r²SCAN's mean masses were 8% off for the electrons of 12 semiconductors and 13% off for the holes of nine, which were mostly too light."}, "notes": ["A carrier's mass is the harmonic mean over directions.", "The distance to the next band is the least at one k-point, among the states within 0.1 eV of the edge.", "Values are capped at 50 mₑ. A heavier mass is only rough, and the interpolation's noise can make it far too light.", "Coordinates of k are in the reciprocal axes of the conventional cell."], "caution": "The crystal's structure or ground state is in some doubt; see the notes after the results.", "structure": {"cell": {"a": 17.019, "b": 18.803, "c": 9.395, "beta": 90.63}, "sites": [["Rb", "4e", 0, 0.0477, 0.25], ["Rb", "8f", 0.2201, 0.4461, 0.1667], ["Nb", "8f", 0.0173, 0.3206, 0.5176], ["Nb", "8f", 0.0739, 0.187, 0.6403], ["Nb", "8f", 0.129, 0.3236, 0.759], ["S", "4e", 0, 0.7228, 0.25], ["Br", "4e", 0, 0.3852, 0.25], ["Br", "8f", 0.0611, 0.4356, 0.8901], ["Br", "8f", 0.0663, 0.1213, 0.8961], ["Br", "8f", 0.0811, 0.2182, 0.3737], ["Br", "8f", 0.1301, 0.2756, 0.0269], ["Br", "8f", 0.1322, 0.0587, 0.5553], ["Br", "8f", 0.1485, 0.3914, 0.5189], ["Br", "8f", 0.2198, 0.2208, 0.6808], ["Br", "8f", 0.2368, 0.1088, 0.1687]], "relaxed_in": "r²SCAN+rVV10", "starting_structure": "a measured one from the Crystallography Open Database"}, "values": {"electron_mass_mₑ": 2.5, "electron_masses_by_direction_mₑ": {"along [10−1]": 0.85, "at 28° from the normal to the ab plane": 36, "along b": "over 50"}, "electron_density_of_states_mass_mₑ": 6.5, "effective_density_of_conduction_states_at_300_K_per_cm3": 4.2e+20, "conduction_bottom_at": "near k = (0.87, 0, −0.22)", "distance_to_the_next_conduction_band_eV": 0.0, "hole_mass_mₑ": 1.7, "hole_masses_by_direction_mₑ": {"at 5° from [10−1]": 0.72, "at 27° from [101]": 2.9, "along b": "over 50"}, "hole_density_of_states_mass_mₑ": 3.1, "effective_density_of_valence_states_at_300_K_per_cm3": 1.4e+20, "valence_top_at": "zone-boundary point k = (0.5, 0.5, −0.5)", "distance_to_the_next_valence_band_eV": 0.02}, "ground_state": {"method": "r²SCAN+rVV10", "program": "dft", "energy_above_hull_meV_per_atom": 0, "magnetic_order": "none"}, "notes_on_the_results": {"notes": ["Electrons, whose edge lies at a point near k = (0.87, 0, −0.22): 0.85 mₑ along [10−1], 35.9 at 28° from the normal to the ab plane and 99 along b, with a harmonic mean of 2.46. Their density-of-states mass, with all bands and valleys, is 6.54 mₑ. At the edge's own wavevector, the next band lies 0.20 eV higher. Among the states within 0.1 eV of the edge, that vertical distance falls to zero.", "Holes, whose edge lies at the zone-boundary point k = (0.5, 0.5, −0.5): 0.72 mₑ at 5° from [10−1], 2.87 at 27° from [101] and 82 along b, with a harmonic mean of 1.71. Their density-of-states mass, with all bands and valleys, is 3.13 mₑ. At the edge's own wavevector, the next band lies 0.24 eV lower. Among the states within 0.1 eV of the edge, that vertical distance falls to about 0.02 eV.", "The remaining notes are on the crystal's structure and ground state.", "At its size, the gap in r²SCAN+rVV10 is typically 20 to 40% too narrow, by our tests, and can be under half the real one."]}, "run_times": {"this_property": ["r²SCAN+rVV10 single point with band energies, 7 runs (54 atoms, 16 k-points): from 23 s (bands at 2 k-points) to 6.3 min (bands at 320 k-points) on 16 vCPUs (AMD EPYC), summing to 24 min.", "BoltzTraP2, band interpolation and Boltzmann transport (54 atoms, 12 bands, 637 irreducible k-points): 11 s on 4 vCPUs (AMD EPYC).", "Together these used 6.4 vCPU-hours."]}}